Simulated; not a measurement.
{"series": "surface segregation, as the face changes (dopant: Al; crystal: Si; cover: Cl)", "what_changes": "the face", "about": "These values are gathered from the members' own records, and the series may have further members that aren't given here. A pair of members is compared in the methods that have both. The methods disagree on it if two put it in opposite orders, each by more than any stated margin, and it's otherwise too close to tell if one is within that margin. Signs are counted likewise. A percentage is null where the mean size is within the margin. Agreement between methods doesn't show that they're right.", "quantities": [{"quantity": "the segregation energy from a deep layer to the lowest site in the outermost layer of the atoms that it replaces, with any cover left in place, in eV", "methods_and_checks": ["Plane-wave PAW DFT on slabs in the DFT code, with no zero-point terms. The structures were relaxed with r²SCAN+rVV10, and any other method is a single point on those. This sort of step missed our check against measurements. Against 6 measured segregation enthalpies on Si(001) and Ge(001), r²SCAN+rVV10 was off by 0.29 eV on average (53% of their mean size), and too low in 4. On the same structures the error was 0.30 eV (53%) in HSE06-D3(BJ), 0.26 eV (47%) in rev-vdW-DF2, 0.28 eV (51%) in RPBE. Of 9 differences over 0.3 eV between those cases, r²SCAN+rVV10 had the right sign in 8, and was off by 0.39 eV (72%) on average. The references are all one laboratory's, from growth that may not have reached equilibrium, and no compound was checked. RPBE has no dispersion term, so can put a state that dispersion binds, as it does a large adsorbed molecule, far too high. The methods' agreement is therefore also counted without it. "], "members": [{"member": "(001)-2×1", "note": "The program warned of one of its states in HSE06-D3(BJ).", "r²SCAN+rVV10": -0.76, "HSE06-D3(BJ)": -0.74, "rev-vdW-DF2": -0.72, "RPBE": -0.75}, {"member": "(110)", "note": "The program warned of one of its states in HSE06-D3(BJ).", "r²SCAN+rVV10": -0.56, "HSE06-D3(BJ)": -0.54, "rev-vdW-DF2": -0.55, "RPBE": -0.49}], "agreement": {"margin": 0.03, "all methods but RPBE": {"on_each_member's_sign": {"agree": 2, "disagree": 0}, "on_each_pair's_order": {"agree": 1, "disagree": 0}}, "all methods": {"on_each_member's_sign": {"agree": 2, "disagree": 0}, "on_each_pair's_order": {"agree": 1, "disagree": 0}}, "HSE06-D3(BJ) against r²SCAN+rVV10": {"on_each_member's_sign": {"agree": 2, "disagree": 0}, "on_each_pair's_order": {"agree": 1, "disagree": 0}, "mean_difference": 0.02, "mean_absolute_difference_as_percent_of_the_mean_size": 3.0, "mean_absolute_difference_in_changes_between_members_as_percent_of_their_mean_size": 0.0}, "rev-vdW-DF2 against r²SCAN+rVV10": {"on_each_member's_sign": {"agree": 2, "disagree": 0}, "on_each_pair's_order": {"agree": 1, "disagree": 0}, "mean_difference": 0.025, "mean_absolute_difference_as_percent_of_the_mean_size": 3.8, "mean_absolute_difference_in_changes_between_members_as_percent_of_their_mean_size": 15.0}, "RPBE against r²SCAN+rVV10": {"on_each_member's_sign": {"agree": 2, "disagree": 0}, "on_each_pair's_order": {"agree": 1, "disagree": 0}, "mean_difference": 0.04, "mean_absolute_difference_as_percent_of_the_mean_size": 6.1, "mean_absolute_difference_in_changes_between_members_as_percent_of_their_mean_size": 30.0}}}, {"quantity": "the segregation energy from a deep layer to the lowest site in the second outermost layer of the atoms that it replaces, with any cover left in place, in eV", "methods_and_checks": ["Plane-wave PAW DFT on slabs in the DFT code, with no zero-point terms. The structures were relaxed with r²SCAN+rVV10, and any other method is a single point on those. This sort of step missed our check against measurements. Against 6 measured segregation enthalpies on Si(001) and Ge(001), r²SCAN+rVV10 was off by 0.29 eV on average (53% of their mean size), and too low in 4. On the same structures the error was 0.30 eV (53%) in HSE06-D3(BJ), 0.26 eV (47%) in rev-vdW-DF2, 0.28 eV (51%) in RPBE. Of 9 differences over 0.3 eV between those cases, r²SCAN+rVV10 had the right sign in 8, and was off by 0.39 eV (72%) on average. The references are all one laboratory's, from growth that may not have reached equilibrium, and no compound was checked. RPBE has no dispersion term, so can put a state that dispersion binds, as it does a large adsorbed molecule, far too high. The methods' agreement is therefore also counted without it. "], "members": [{"member": "(001)-2×1", "note": "The program warned of one of its states in HSE06-D3(BJ).", "r²SCAN+rVV10": 0.01, "HSE06-D3(BJ)": 0.0, "rev-vdW-DF2": 0.0, "RPBE": -0.03}, {"member": "(110)", "note": "The program warned of one of its states in HSE06-D3(BJ).", "r²SCAN+rVV10": 0.01, "HSE06-D3(BJ)": 0.09, "rev-vdW-DF2": -0.02, "RPBE": 0.04}], "agreement": {"margin": 0.03, "all methods but RPBE": {"on_each_member's_sign": {"agree": 0, "disagree": 0, "too_close_to_tell": 2}, "on_each_pair's_order": {"agree": 0, "disagree": 0, "too_close_to_tell": 1}}, "all methods": {"on_each_member's_sign": {"agree": 0, "disagree": 0, "too_close_to_tell": 2}, "on_each_pair's_order": {"agree": 0, "disagree": 0, "too_close_to_tell": 1}}, "HSE06-D3(BJ) against r²SCAN+rVV10": {"on_each_member's_sign": {"agree": 0, "disagree": 0, "too_close_to_tell": 2}, "on_each_pair's_order": {"agree": 0, "disagree": 0, "too_close_to_tell": 1}, "mean_difference": 0.035, "mean_absolute_difference_as_percent_of_the_mean_size": null, "mean_absolute_difference_in_changes_between_members_as_percent_of_their_mean_size": null}, "rev-vdW-DF2 against r²SCAN+rVV10": {"on_each_member's_sign": {"agree": 0, "disagree": 0, "too_close_to_tell": 2}, "on_each_pair's_order": {"agree": 0, "disagree": 0, "too_close_to_tell": 1}, "mean_difference": -0.02, "mean_absolute_difference_as_percent_of_the_mean_size": null, "mean_absolute_difference_in_changes_between_members_as_percent_of_their_mean_size": null}, "RPBE against r²SCAN+rVV10": {"on_each_member's_sign": {"agree": 0, "disagree": 0, "too_close_to_tell": 2}, "on_each_pair's_order": {"agree": 0, "disagree": 0, "too_close_to_tell": 1}, "mean_difference": -0.005, "mean_absolute_difference_as_percent_of_the_mean_size": null, "mean_absolute_difference_in_changes_between_members_as_percent_of_their_mean_size": null}}}, {"quantity": "the segregation energy from a deep layer to a bare top site, whose covering atom goes to the gas as half a molecule, in eV", "methods_and_checks": ["Plane-wave PAW DFT on slabs in the DFT code, with no zero-point terms. The structures were relaxed with r²SCAN+rVV10, and any other method is a single point on those. This sort of step missed our check against measurements. Against 6 measured segregation enthalpies on Si(001) and Ge(001), r²SCAN+rVV10 was off by 0.29 eV on average (53% of their mean size), and too low in 4. On the same structures the error was 0.30 eV (53%) in HSE06-D3(BJ), 0.26 eV (47%) in rev-vdW-DF2, 0.28 eV (51%) in RPBE. Of 9 differences over 0.3 eV between those cases, r²SCAN+rVV10 had the right sign in 8, and was off by 0.39 eV (72%) on average. The references are all one laboratory's, from growth that may not have reached equilibrium, and no compound was checked. RPBE has no dispersion term, so can put a state that dispersion binds, as it does a large adsorbed molecule, far too high. The methods' agreement is therefore also counted without it. "], "members": [{"member": "(001)-2×1", "note": "The program warned of one of its states in HSE06-D3(BJ).", "r²SCAN+rVV10": 1.5, "HSE06-D3(BJ)": 1.29, "rev-vdW-DF2": 1.42, "RPBE": 1.12}, {"member": "(110)", "r²SCAN+rVV10": 1.2, "HSE06-D3(BJ)": 0.97, "rev-vdW-DF2": 1.03, "RPBE": 0.56}], "agreement": {"margin": 0.03, "all methods but RPBE": {"on_each_member's_sign": {"agree": 2, "disagree": 0}, "on_each_pair's_order": {"agree": 1, "disagree": 0}}, "all methods": {"on_each_member's_sign": {"agree": 2, "disagree": 0}, "on_each_pair's_order": {"agree": 1, "disagree": 0}}, "HSE06-D3(BJ) against r²SCAN+rVV10": {"on_each_member's_sign": {"agree": 2, "disagree": 0}, "on_each_pair's_order": {"agree": 1, "disagree": 0}, "mean_difference": -0.22, "mean_absolute_difference_as_percent_of_the_mean_size": 16.3, "mean_absolute_difference_in_changes_between_members_as_percent_of_their_mean_size": 6.7}, "rev-vdW-DF2 against r²SCAN+rVV10": {"on_each_member's_sign": {"agree": 2, "disagree": 0}, "on_each_pair's_order": {"agree": 1, "disagree": 0}, "mean_difference": -0.125, "mean_absolute_difference_as_percent_of_the_mean_size": 9.3, "mean_absolute_difference_in_changes_between_members_as_percent_of_their_mean_size": 30.0}, "RPBE against r²SCAN+rVV10": {"on_each_member's_sign": {"agree": 2, "disagree": 0}, "on_each_pair's_order": {"agree": 1, "disagree": 0}, "mean_difference": -0.51, "mean_absolute_difference_as_percent_of_the_mean_size": 37.8, "mean_absolute_difference_in_changes_between_members_as_percent_of_their_mean_size": 86.7}}}]}